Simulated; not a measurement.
{"material": "amorphous Hf₀.₈Sr₀.₂O₁.₃₁N₀.₃₃ on 4H-SiC", "family": "amorphous insulators on GaN and silicon carbide", "design": {"channel": "4H-SiC", "host": "Hf", "guest": "Sr", "share": 0.2, "nitrogen": 0.2}, "what": "one periodic stack of amorphous Hf₀.₈Sr₀.₂O₁.₃₁N₀.₃₃ and 4H-SiC(0001), with two interfaces", "formula": "Hf29Sr7C120H24N14O56Si120", "method": "Quenched from the melt with the learned potential PET-MAD, and partly relaxed in r²SCAN with the channel's inner planes held. The barriers use this stack's line-up, HSE06 edges for the channel, and dielectric-dependent PBE0 edges for the vibrating glass. The channel is two mirrored halves, whose backs are capped with hydrogen and face each other across a gap.", "check_against_measurements": {"summary": "Barriers for holes were compared with 18 photoemission values from three groups, mostly of simple oxides on GaN. A change of insulator within one group's values was 0.63 eV off, against 1.03 eV for predicting no change, but among the metal oxides alone it was hardly better than predicting no change. Barriers for electrons failed the same check (1.6 eV off, no better than no change), and oxynitrides, the interface's own dipole and the other properties are unchecked.", "properties": {"barrier for holes": {"bar": "missed, with an error in a change of 0.63 eV, where 0.5 was allowed and predicting no change gives 1.03", "least_change_taken_as_resolved": "0.65 eV"}}, "failed": {"barrier for electrons": "an error in a change of 1.63 eV, against a bar of 0.50 and 1.60 for predicting no change"}}, "known_limit": "Against 12 measured cases on GaN and SiC, ten of this method's conduction edges were within about 0.8 eV, as often high as low. MgO's was about 3 eV too low, and that of an oxide of Al and Ti 1.5 eV too high. So a change in the barrier for electrons between insulators was no better than predicting none.", "caveats": ["By our own rule, a cell is partly crystallised if its cations' strongest Bragg peak is over half a perfect crystal's. Glassy ones have 0.15 to 0.4 of it, and some lie between.", "The hybrid's gaps of these glasses can miss those of real films by about 2 eV either way. Silica's is 9.9 eV against a measured 8.9 (Afanas'ev and Stesmans, 2000), and MgO's barriers on GaN are 2.3 eV for holes and 0.1 for electrons, against a measured 1.2 and 2.8 (Supardan and colleagues, 2019)."], "against_photoemission": "This very pair wasn't compared. In the check's HfO₂ on 4H-SiC, the insulator's conduction edge over the channel's valence edge is 0.23 eV above one group's measured value, and the barrier for holes is 0.57 eV above one group's measured value. Nitrogen moves the valence edge, and this design may miss by another amount.", "quench_ps": 13.8, "partly_crystallised": false, "strongest_bragg_peak_of_the_cations": 0.49, "barriers_ev": {"electrons": 0.189, "holes": 1.361}, "r2scan_gap_at_one_k_point_ev": 2.226, "largest_force_left_ev_angstrom": 0.06, "structure_from_learned_potential": {"lattice_angstrom": [[9.228, 5.328, 0.0], [-9.228, 5.328, 0.0], [0.0, 0.0, 44.564]], "sites_fractional": [["Si", 0.0033, 0.4981, 0.6161], ["Si", 0.1684, 0.8378, 0.6158], ["Si", 0.0012, 0.001, 0.6168], ["Si", 0.164, 0.3278, 0.6117], ["Si", 0.3325, 0.6717, 0.6134], ["Si", 0.3334, 0.1652, 0.615], ["Si", 0.4941, 0.4947, 0.6158], ["Si", 0.6654, 0.831, 0.6184], ["Si", 0.4998, 0.0028, 0.6161], ["Si", 0.6683, 0.3366, 0.6153], ["Si", 0.8307, 0.6656, 0.615], ["Si", 0.8359, 0.1666, 0.6168], ["C", 0.1658, 0.6692, 0.6011], ["C", 0.3344, 0.0002, 0.6007], ["C", 0.1666, 0.163, 0.6001], ["C", 0.3311, 0.501, 0.601], ["C", 0.5023, 0.8361, 0.6018], ["C", 0.4999, 0.3328, 0.6013], ["C", 0.6628, 0.6645, 0.6018], ["C", 0.8324, 0.9984, 0.603], ["C", 0.669, 0.1681, 0.6022], ["C", 0.8357, 0.5011, 0.6015], ["C", 0.9991, 0.8337, 0.6021], ["C", 0.998, 0.3303, 0.6005], ["Si", 0.1662, 0.6674, 0.5586], ["Si", 0.3336, 0.9998, 0.5585], ["Si", 0.1663, 0.1652, 0.5581], ["Si", 0.3334, 0.5006, 0.5583], ["Si", 0.5009, 0.8342, 0.5589], ["Si", 0.5002, 0.3334, 0.5587], ["Si", 0.6658, 0.6665, 0.5591], ["Si", 0.8328, 0.9995, 0.5595], ["Si", 0.6672, 0.1668, 0.5591], ["Si", 0.8338, 0.5002, 0.5588], ["Si", 0.9998, 0.8336, 0.559], ["Si", 0.9987, 0.3324, 0.5583], ["C", 0.1667, 0.5, 0.5444], ["C", 0.3333, 0.8333, 0.5444], ["C", 0.1667, 1.0, 0.5444], ["C", 0.3333, 0.3333, 0.5444], ["C", 0.5, 0.6667, 0.5444], ["C", 0.5, 0.1667, 0.5444], ["C", 0.6667, 0.5, 0.5444], ["C", 0.8333, 0.8333, 0.5444], ["C", 0.6667, 1.0, 0.5444], ["C", 0.8333, 0.3333, 0.5444], ["C", 0.0, 0.6667, 0.5444], ["C", 0.0, 0.1667, 0.5444], ["Si", 0.1667, 0.5, 0.5019], ["Si", 0.3333, 0.8333, 0.5019], ["Si", 0.1667, 1.0, 0.5019], ["Si", 0.3333, 0.3333, 0.5019], ["Si", 0.5, 0.6667, 0.5019], ["Si", 0.5, 0.1667, 0.5019], ["Si", 0.6667, 0.5, 0.5019], ["Si", 0.8333, 0.8333, 0.5019], ["Si", 0.6667, 1.0, 0.5019], ["Si", 0.8333, 0.3333, 0.5019], ["Si", 0.0, 0.6667, 0.5019], ["Si", 0.0, 0.1667, 0.5019], ["C", 0.1667, 0.6667, 0.4878], ["C", 0.3333, 0.0, 0.4878], ["C", 0.1667, 0.1667, 0.4878], ["C", 0.3333, 0.5, 0.4878], ["C", 0.5, 0.8333, 0.4878], ["C", 0.5, 0.3333, 0.4878], ["C", 0.6667, 0.6667, 0.4878], ["C", 0.8333, 0.0, 0.4878], ["C", 0.6667, 0.1667, 0.4878], ["C", 0.8333, 0.5, 0.4878], ["C", 0.0, 0.8333, 0.4878], ["C", 0.0, 0.3333, 0.4878], ["Si", 0.1667, 0.6667, 0.4454], ["Si", 0.3333, 0.0, 0.4454], ["Si", 0.1667, 0.1667, 0.4454], ["Si", 0.3333, 0.5, 0.4454], ["Si", 0.5, 0.8333, 0.4454], ["Si", 0.5, 0.3333, 0.4454], ["Si", 0.6667, 0.6667, 0.4454], ["Si", 0.8333, 0.0, 0.4454], ["Si", 0.6667, 0.1667, 0.4454], ["Si", 0.8333, 0.5, 0.4454], ["Si", 0.0, 0.8333, 0.4454], ["Si", 0.0, 0.3333, 0.4454], ["C", 1.0, 0.5, 0.4314], ["C", 0.1667, 0.8333, 0.4314], ["C", 0.0, 0.0, 0.4314], ["C", 0.1667, 0.3333, 0.4314], ["C", 0.3333, 0.6667, 0.4314], ["C", 0.3333, 0.1667, 0.4314], ["C", 0.5, 0.5, 0.4314], ["C", 0.6667, 0.8333, 0.4314], ["C", 0.5, 1.0, 0.4314], ["C", 0.6667, 0.3333, 0.4314], ["C", 0.8333, 0.6667, 0.4314], ["C", 0.8333, 0.1667, 0.4314], ["Si", 1.0, 0.5, 0.3889], ["Si", 0.1667, 0.8333, 0.3889], ["Si", 0.0, 0.0, 0.3889], ["Si", 0.1667, 0.3333, 0.3889], ["Si", 0.3333, 0.6667, 0.3889], ["Si", 0.3333, 0.1667, 0.3889], ["Si", 0.5, 0.5, 0.3889], ["Si", 0.6667, 0.8333, 0.3889], ["Si", 0.5, 1.0, 0.3889], ["Si", 0.6667, 0.3333, 0.3889], ["Si", 0.8333, 0.6667, 0.3889], ["Si", 0.8333, 0.1667, 0.3889], ["C", 0.1667, 0.6667, 0.3748], ["C", 0.3333, 0.0, 0.3748], ["C", 0.1667, 0.1667, 0.3748], ["C", 0.3333, 0.5, 0.3748], ["C", 0.5, 0.8333, 0.3748], ["C", 0.5, 0.3333, 0.3748], ["C", 0.6667, 0.6667, 0.3748], ["C", 0.8333, 0.0, 0.3748], ["C", 0.6667, 0.1667, 0.3748], ["C", 0.8333, 0.5, 0.3748], ["C", 0.0, 0.8333, 0.3748], ["C", 0.0, 0.3333, 0.3748], ["H", 0.1667, 0.6667, 0.3508], ["H", 0.3333, 0.0, 0.3508], ["H", 0.1667, 0.1667, 0.3508], ["H", 0.3333, 0.5, 0.3508], ["H", 0.5, 0.8333, 0.3508], ["H", 0.5, 0.3333, 0.3508], ["H", 0.6667, 0.6667, 0.3508], ["H", 0.8333, 0.0, 0.3508], ["H", 0.6667, 0.1667, 0.3508], ["H", 0.8333, 0.5, 0.3508], ["H", 0.0, 0.8333, 0.3508], ["H", 0.0, 0.3333, 0.3508], ["Si", 0.9975, 0.5044, 0.9998], ["Si", 0.171, 0.8359, 0.999], ["Si", 0.0135, 0.0115, 0.9984], ["Si", 0.1681, 0.3371, 0.0027], ["Si", 0.333, 0.6687, 0.9996], ["Si", 0.3405, 0.1703, 0.002], ["Si", 0.5033, 0.5062, 0.0017], ["Si", 0.669, 0.8365, 0.999], ["Si", 0.5023, 0.0044, 0.9991], ["Si", 0.6669, 0.3361, 0.0013], ["Si", 0.8364, 0.678, 0.0014], ["Si", 0.836, 0.1682, 0.9981], ["C", 0.1679, 0.6686, 0.0138], ["C", 0.337, 0.0022, 0.0141], ["C", 0.1746, 0.1729, 0.0154], ["C", 0.3354, 0.5054, 0.0148], ["C", 0.5015, 0.8371, 0.0128], ["C", 0.5033, 0.3379, 0.0149], ["C", 0.6686, 0.6733, 0.015], ["C", 0.8384, 0.0026, 0.0123], ["C", 0.6689, 0.1692, 0.0132], ["C", 0.8312, 0.5049, 0.0144], ["C", 0.0068, 0.8409, 0.0134], ["C", 0.9986, 0.3358, 0.0138], ["Si", 0.1669, 0.6669, 0.0562], ["Si", 0.3338, 0.9999, 0.0566], ["Si", 0.1677, 0.1671, 0.0571], ["Si", 0.3336, 0.5014, 0.0569], ["Si", 0.5002, 0.8341, 0.056], ["Si", 0.5006, 0.3341, 0.0571], ["Si", 0.6671, 0.6683, 0.0569], ["Si", 0.8344, 0.0003, 0.0556], ["Si", 0.6672, 0.1669, 0.0562], ["Si", 0.8328, 0.5007, 0.0567], ["Si", 0.0015, 0.835, 0.0561], ["Si", 0.999, 0.3334, 0.0563], ["C", 0.1667, 0.5, 0.0705], ["C", 0.3333, 0.8333, 0.0705], ["C", 0.1667, 1.0, 0.0705], ["C", 0.3333, 0.3333, 0.0705], ["C", 0.5, 0.6667, 0.0705], ["C", 0.5, 0.1667, 0.0705], ["C", 0.6667, 0.5, 0.0705], ["C", 0.8333, 0.8333, 0.0705], ["C", 0.6667, 1.0, 0.0705], ["C", 0.8333, 0.3333, 0.0705], ["C", 0.0, 0.6667, 0.0705], ["C", 0.0, 0.1667, 0.0705], ["Si", 0.1667, 0.5, 0.113], ["Si", 0.3333, 0.8333, 0.113], ["Si", 0.1667, 1.0, 0.113], ["Si", 0.3333, 0.3333, 0.113], ["Si", 0.5, 0.6667, 0.113], ["Si", 0.5, 0.1667, 0.113], ["Si", 0.6667, 0.5, 0.113], ["Si", 0.8333, 0.8333, 0.113], ["Si", 0.6667, 1.0, 0.113], ["Si", 0.8333, 0.3333, 0.113], ["Si", 0.0, 0.6667, 0.113], ["Si", 0.0, 0.1667, 0.113], ["C", 0.1667, 0.6667, 0.1272], ["C", 0.3333, 0.0, 0.1272], ["C", 0.1667, 0.1667, 0.1272], ["C", 0.3333, 0.5, 0.1272], ["C", 0.5, 0.8333, 0.1272], ["C", 0.5, 0.3333, 0.1272], ["C", 0.6667, 0.6667, 0.1272], ["C", 0.8333, 0.0, 0.1272], ["C", 0.6667, 0.1667, 0.1272], ["C", 0.8333, 0.5, 0.1272], ["C", 0.0, 0.8333, 0.1272], ["C", 0.0, 0.3333, 0.1272], ["Si", 0.1667, 0.6667, 0.1695], ["Si", 0.3333, 0.0, 0.1695], ["Si", 0.1667, 0.1667, 0.1695], ["Si", 0.3333, 0.5, 0.1695], ["Si", 0.5, 0.8333, 0.1695], ["Si", 0.5, 0.3333, 0.1695], ["Si", 0.6667, 0.6667, 0.1695], ["Si", 0.8333, 0.0, 0.1695], ["Si", 0.6667, 0.1667, 0.1695], ["Si", 0.8333, 0.5, 0.1695], ["Si", 0.0, 0.8333, 0.1695], ["Si", 0.0, 0.3333, 0.1695], ["C", 1.0, 0.5, 0.1835], ["C", 0.1667, 0.8333, 0.1835], ["C", 0.0, 0.0, 0.1835], ["C", 0.1667, 0.3333, 0.1835], ["C", 0.3333, 0.6667, 0.1835], ["C", 0.3333, 0.1667, 0.1835], ["C", 0.5, 0.5, 0.1835], ["C", 0.6667, 0.8333, 0.1835], ["C", 0.5, 1.0, 0.1835], ["C", 0.6667, 0.3333, 0.1835], ["C", 0.8333, 0.6667, 0.1835], ["C", 0.8333, 0.1667, 0.1835], ["Si", 1.0, 0.5, 0.226], ["Si", 0.1667, 0.8333, 0.226], ["Si", 0.0, 0.0, 0.226], ["Si", 0.1667, 0.3333, 0.226], ["Si", 0.3333, 0.6667, 0.226], ["Si", 0.3333, 0.1667, 0.226], ["Si", 0.5, 0.5, 0.226], ["Si", 0.6667, 0.8333, 0.226], ["Si", 0.5, 1.0, 0.226], ["Si", 0.6667, 0.3333, 0.226], ["Si", 0.8333, 0.6667, 0.226], ["Si", 0.8333, 0.1667, 0.226], ["C", 0.1667, 0.6667, 0.2401], ["C", 0.3333, 0.0, 0.2401], ["C", 0.1667, 0.1667, 0.2401], ["C", 0.3333, 0.5, 0.2401], ["C", 0.5, 0.8333, 0.2401], ["C", 0.5, 0.3333, 0.2401], ["C", 0.6667, 0.6667, 0.2401], ["C", 0.8333, 0.0, 0.2401], ["C", 0.6667, 0.1667, 0.2401], ["C", 0.8333, 0.5, 0.2401], ["C", 0.0, 0.8333, 0.2401], ["C", 0.0, 0.3333, 0.2401], ["H", 0.1667, 0.6667, 0.2642], ["H", 0.3333, 0.0, 0.2642], ["H", 0.1667, 0.1667, 0.2642], ["H", 0.3333, 0.5, 0.2642], ["H", 0.5, 0.8333, 0.2642], ["H", 0.5, 0.3333, 0.2642], ["H", 0.6667, 0.6667, 0.2642], ["H", 0.8333, 0.0, 0.2642], ["H", 0.6667, 0.1667, 0.2642], ["H", 0.8333, 0.5, 0.2642], ["H", 0.0, 0.8333, 0.2642], ["H", 0.0, 0.3333, 0.2642], ["O", 0.5897, 0.753, 0.7883], ["O", 0.834, 0.5231, 0.8997], ["O", 0.471, 0.1409, 0.7076], ["Hf", 0.0498, 0.1706, 0.6846], ["O", 0.4449, 0.4483, 0.7944], ["O", 0.7078, 0.5605, 0.7177], ["O", 0.7854, 0.5543, 0.7864], ["O", 0.1919, 0.839, 0.9629], ["O", 0.6741, 0.338, 0.6525], ["O", 0.8119, 0.7942, 0.8288], ["Sr", 0.5179, 0.2744, 0.813], ["Hf", 0.2889, 0.0165, 0.6843], ["O", 0.3171, 0.8297, 0.7048], ["N", 0.9114, 0.369, 0.7729], ["Hf", 0.5221, 0.882, 0.8017], ["O", 0.9459, 0.0646, 0.7212], ["Hf", 0.2148, 0.6113, 0.8557], ["Hf", 0.6431, 0.6328, 0.6764], ["O", 0.329, 0.1554, 0.6514], ["N", 0.8011, 0.3454, 0.8314], ["O", 0.4768, 0.641, 0.7027], ["O", 0.0656, 0.679, 0.8424], ["Hf", 0.2202, 0.3403, 0.809], ["O", 0.6528, 0.0177, 0.8355], ["Sr", 0.4187, 0.3881, 0.7356], ["Hf", 0.213, 0.7671, 0.7451], ["N", 0.1927, 0.0376, 0.791], ["O", 0.6176, 0.612, 0.9049], ["N", 0.1367, 0.4734, 0.8187], ["Hf", 0.2782, 0.1123, 0.8728], ["N", 0.9782, 0.511, 0.9625], ["O", 0.1682, 0.334, 0.9663], ["Hf", 0.9721, 0.5306, 0.807], ["O", 0.3292, 0.4364, 0.9179], ["O", 0.3618, 0.1764, 0.9641], ["Hf", 0.9876, 0.9687, 0.8103], ["O", 0.4107, 0.0692, 0.847], ["N", 0.6712, 0.164, 0.9011], ["Hf", 0.5699, 0.1084, 0.7421], ["O", 0.6162, 0.5094, 0.8458], ["Hf", 0.8208, 0.5223, 0.9441], ["O", 0.2162, 0.1545, 0.706], ["Hf", 0.4927, 0.8417, 0.6799], ["O", 0.3812, 0.5828, 0.8645], ["Sr", 0.1099, 0.4537, 0.9287], ["O", 0.0078, 0.3896, 0.8803], ["Hf", 0.1029, 0.0461, 0.7467], ["O", 0.5893, 0.2884, 0.7611], ["O", 0.8178, 0.6614, 0.6522], ["Sr", 0.721, 0.8657, 0.7383], ["O", 0.1401, 0.1071, 0.9044], ["O", 0.4444, 0.2739, 0.9038], ["Hf", 0.5092, 0.9666, 0.8702], ["O", 0.5082, 0.5163, 0.9656], ["O", 0.8415, 0.172, 0.6554], ["Hf", 0.315, 0.8183, 0.9309], ["O", 0.7527, 0.2837, 0.7177], ["O", 0.1743, 0.8534, 0.6528], ["N", 0.5009, 0.0089, 0.6554], ["O", 0.6232, 0.9964, 0.7108], ["Hf", 0.7908, 0.4571, 0.7446], ["Hf", 0.4979, 0.6408, 0.9333], ["Hf", 0.0992, 0.4248, 0.7454], ["O", 0.6818, 0.0555, 0.7757], ["O", 0.3624, 0.9985, 0.9055], ["O", 0.0132, 0.5802, 0.7326], ["O", 0.0175, 0.4941, 0.6518], ["O", 0.2638, 0.6141, 0.7547], ["O", 0.1988, 0.6771, 0.9005], ["Hf", 0.8132, 0.3548, 0.876], ["O", 0.1357, 0.8988, 0.7248], ["Hf", 0.5222, 0.1746, 0.9299], ["O", 0.1632, 0.3182, 0.6486], ["Hf", 0.6556, 0.6188, 0.8069], ["N", 0.9903, 0.156, 0.8168], ["O", 0.6544, 0.8288, 0.9614], ["Hf", 0.6786, 0.1873, 0.6763], ["N", 0.4733, 0.4813, 0.6549], ["Sr", 0.9992, 0.1655, 0.8717], ["O", 0.503, 0.0124, 0.961], ["O", 0.0094, 0.0163, 0.6536], ["Hf", 0.8357, 0.2052, 0.8042], ["Hf", 0.2975, 0.4971, 0.6726], ["O", 0.6569, 0.3334, 0.9625], ["O", 0.8296, 0.9722, 0.9016], ["Hf", 0.4533, 0.4564, 0.8762], ["Sr", 0.999, 0.6552, 0.682], ["O", 0.9173, 0.9099, 0.7689], ["O", 0.3303, 0.6784, 0.6516], ["N", 0.6527, 0.8162, 0.6574], ["O", 0.1094, 0.7348, 0.7865], ["O", 0.8314, 0.6878, 0.9648], ["N", 0.293, 0.2806, 0.8499], ["O", 0.8239, 0.1526, 0.9616], ["N", 0.1523, 0.3821, 0.7051], ["Hf", 0.7102, 0.9989, 0.929], ["Hf", 0.227, 0.2182, 0.9406], ["O", 0.1055, 0.9475, 0.8497], ["O", 0.3355, 0.6695, 0.9615], ["O", 0.0554, 0.0465, 0.9631], ["O", 0.1728, 0.29, 0.7637], ["Sr", 0.852, 0.7566, 0.8797], ["Hf", 0.2155, 0.8816, 0.8191], ["N", 0.5085, 0.844, 0.9098], ["O", 0.4035, 0.93, 0.7705], ["N", 0.3659, 0.8129, 0.8362]]}, "structure_after_r2scan": {"lattice_angstrom": [[9.228, 5.328, 0.0], [-9.228, 5.328, 0.0], [0.0, 0.0, 44.564]], "sites_fractional": [["Si", 0.0021, 0.4967, 0.6159], ["Si", 0.1665, 0.8343, 0.6153], ["Si", 0.9998, 0.9995, 0.6162], ["Si", 0.1622, 0.3262, 0.612], ["Si", 0.3315, 0.6694, 0.6132], ["Si", 0.3315, 0.1624, 0.6151], ["Si", 0.4933, 0.4925, 0.6153], ["Si", 0.6653, 0.8288, 0.6176], ["Si", 0.4979, 0.0001, 0.6158], ["Si", 0.667, 0.3341, 0.6148], ["Si", 0.8302, 0.6634, 0.6145], ["Si", 0.8329, 0.1647, 0.6159], ["C", 0.165, 0.6672, 0.6007], ["C", 0.3325, 0.9981, 0.6006], ["C", 0.166, 0.1624, 0.6001], ["C", 0.3297, 0.4989, 0.6008], ["C", 0.5013, 0.8341, 0.6015], ["C", 0.4982, 0.33, 0.6012], ["C", 0.6625, 0.6623, 0.6013], ["C", 0.8315, 0.9971, 0.6024], ["C", 0.6664, 0.1659, 0.6015], ["C", 0.8345, 0.499, 0.6012], ["C", 0.9981, 0.8321, 0.6018], ["C", 0.9971, 0.3291, 0.6004], ["Si", 0.1661, 0.667, 0.5585], ["Si", 0.3333, 0.9995, 0.5585], ["Si", 0.1663, 0.1652, 0.5582], ["Si", 0.333, 0.5001, 0.5582], ["Si", 0.5007, 0.834, 0.5588], ["Si", 0.4998, 0.3327, 0.5587], ["Si", 0.6657, 0.6659, 0.5589], ["Si", 0.8328, 0.9992, 0.5593], ["Si", 0.6665, 0.1663, 0.5589], ["Si", 0.8337, 0.4998, 0.5588], ["Si", 0.9997, 0.8333, 0.559], ["Si", 0.9987, 0.3323, 0.5583], ["C", 0.1667, 0.5, 0.5444], ["C", 0.3333, 0.8333, 0.5444], ["C", 0.1667, 1.0, 0.5444], ["C", 0.3333, 0.3333, 0.5444], ["C", 0.5, 0.6667, 0.5444], ["C", 0.5, 0.1667, 0.5444], ["C", 0.6667, 0.5, 0.5444], ["C", 0.8333, 0.8333, 0.5444], ["C", 0.6667, 1.0, 0.5444], ["C", 0.8333, 0.3333, 0.5444], ["C", 0.0, 0.6667, 0.5444], ["C", 0.0, 0.1667, 0.5444], ["Si", 0.1667, 0.5, 0.5019], ["Si", 0.3333, 0.8333, 0.5019], ["Si", 0.1667, 1.0, 0.5019], ["Si", 0.3333, 0.3333, 0.5019], ["Si", 0.5, 0.6667, 0.5019], ["Si", 0.5, 0.1667, 0.5019], ["Si", 0.6667, 0.5, 0.5019], ["Si", 0.8333, 0.8333, 0.5019], ["Si", 0.6667, 1.0, 0.5019], ["Si", 0.8333, 0.3333, 0.5019], ["Si", 0.0, 0.6667, 0.5019], ["Si", 0.0, 0.1667, 0.5019], ["C", 0.1667, 0.6667, 0.4878], ["C", 0.3333, 0.0, 0.4878], ["C", 0.1667, 0.1667, 0.4878], ["C", 0.3333, 0.5, 0.4878], ["C", 0.5, 0.8333, 0.4878], ["C", 0.5, 0.3333, 0.4878], ["C", 0.6667, 0.6667, 0.4878], ["C", 0.8333, 0.0, 0.4878], ["C", 0.6667, 0.1667, 0.4878], ["C", 0.8333, 0.5, 0.4878], ["C", 0.0, 0.8333, 0.4878], ["C", 0.0, 0.3333, 0.4878], ["Si", 0.1667, 0.6667, 0.4454], ["Si", 0.3333, 0.0, 0.4454], ["Si", 0.1667, 0.1667, 0.4454], ["Si", 0.3333, 0.5, 0.4454], ["Si", 0.5, 0.8333, 0.4454], ["Si", 0.5, 0.3333, 0.4454], ["Si", 0.6667, 0.6667, 0.4454], ["Si", 0.8333, 0.0, 0.4454], ["Si", 0.6667, 0.1667, 0.4454], ["Si", 0.8333, 0.5, 0.4454], ["Si", 0.0, 0.8333, 0.4454], ["Si", 0.0, 0.3333, 0.4454], ["C", 1.0, 0.5, 0.4314], ["C", 0.1667, 0.8333, 0.4314], ["C", 0.0, 0.0, 0.4314], ["C", 0.1667, 0.3333, 0.4314], ["C", 0.3333, 0.6667, 0.4314], ["C", 0.3333, 0.1667, 0.4314], ["C", 0.5, 0.5, 0.4314], ["C", 0.6667, 0.8333, 0.4314], ["C", 0.5, 1.0, 0.4314], ["C", 0.6667, 0.3333, 0.4314], ["C", 0.8333, 0.6667, 0.4314], ["C", 0.8333, 0.1667, 0.4314], ["Si", 1.0, 0.5, 0.3889], ["Si", 0.1667, 0.8333, 0.3889], ["Si", 0.0, 0.0, 0.3889], ["Si", 0.1667, 0.3333, 0.3889], ["Si", 0.3333, 0.6667, 0.3889], ["Si", 0.3333, 0.1667, 0.3889], ["Si", 0.5, 0.5, 0.3889], ["Si", 0.6667, 0.8333, 0.3889], ["Si", 0.5, 1.0, 0.3889], ["Si", 0.6667, 0.3333, 0.3889], ["Si", 0.8333, 0.6667, 0.3889], ["Si", 0.8333, 0.1667, 0.3889], ["C", 0.1667, 0.6667, 0.3748], ["C", 0.3333, 0.0, 0.3748], ["C", 0.1667, 0.1667, 0.3748], ["C", 0.3333, 0.5, 0.3748], ["C", 0.5, 0.8333, 0.3748], ["C", 0.5, 0.3333, 0.3748], ["C", 0.6667, 0.6667, 0.3748], ["C", 0.8333, 0.0, 0.3748], ["C", 0.6667, 0.1667, 0.3748], ["C", 0.8333, 0.5, 0.3748], ["C", 0.0, 0.8333, 0.3748], ["C", 0.0, 0.3333, 0.3748], ["H", 0.1667, 0.6667, 0.3508], ["H", 0.3333, 0.0, 0.3508], ["H", 0.1667, 0.1667, 0.3508], ["H", 0.3333, 0.5, 0.3508], ["H", 0.5, 0.8333, 0.3508], ["H", 0.5, 0.3333, 0.3508], ["H", 0.6667, 0.6667, 0.3508], ["H", 0.8333, 0.0, 0.3508], ["H", 0.6667, 0.1667, 0.3508], ["H", 0.8333, 0.5, 0.3508], ["H", 0.0, 0.8333, 0.3508], ["H", 0.0, 0.3333, 0.3508], ["Si", 0.9966, 0.5029, 0.9993], ["Si", 0.1691, 0.8334, 0.9987], ["Si", 0.011, 0.0085, 0.998], ["Si", 0.1674, 0.3347, 0.0021], ["Si", 0.3313, 0.6655, 0.9996], ["Si", 0.338, 0.1669, 0.0019], ["Si", 0.5013, 0.5022, 0.0012], ["Si", 0.6666, 0.8332, 0.9989], ["Si", 0.5001, 0.0007, 0.9991], ["Si", 0.6642, 0.3319, 0.0011], ["Si", 0.8344, 0.6761, 0.0009], ["Si", 0.8343, 0.1659, 0.9976], ["C", 0.1666, 0.6667, 0.0137], ["C", 0.3351, 0.9995, 0.014], ["C", 0.1724, 0.1703, 0.0152], ["C", 0.3343, 0.5025, 0.0146], ["C", 0.4998, 0.8343, 0.0128], ["C", 0.5013, 0.3348, 0.0148], ["C", 0.6665, 0.6701, 0.0147], ["C", 0.8364, 0.0004, 0.012], ["C", 0.6675, 0.1664, 0.013], ["C", 0.8294, 0.5024, 0.014], ["C", 0.0049, 0.8385, 0.0131], ["C", 0.998, 0.3339, 0.0133], ["Si", 0.1666, 0.6664, 0.0561], ["Si", 0.3335, 0.9994, 0.0565], ["Si", 0.1675, 0.1668, 0.0569], ["Si", 0.3334, 0.5008, 0.0568], ["Si", 0.4998, 0.8335, 0.056], ["Si", 0.5003, 0.3337, 0.057], ["Si", 0.6667, 0.6677, 0.0567], ["Si", 0.8341, 0.9998, 0.0554], ["Si", 0.6669, 0.1663, 0.0561], ["Si", 0.8323, 0.5003, 0.0565], ["Si", 0.0012, 0.8346, 0.0559], ["Si", 0.999, 0.3331, 0.056], ["C", 0.1667, 0.5, 0.0705], ["C", 0.3333, 0.8333, 0.0705], ["C", 0.1667, 1.0, 0.0705], ["C", 0.3333, 0.3333, 0.0705], ["C", 0.5, 0.6667, 0.0705], ["C", 0.5, 0.1667, 0.0705], ["C", 0.6667, 0.5, 0.0705], ["C", 0.8333, 0.8333, 0.0705], ["C", 0.6667, 1.0, 0.0705], ["C", 0.8333, 0.3333, 0.0705], ["C", 0.0, 0.6667, 0.0705], ["C", 0.0, 0.1667, 0.0705], ["Si", 0.1667, 0.5, 0.113], ["Si", 0.3333, 0.8333, 0.113], ["Si", 0.1667, 1.0, 0.113], ["Si", 0.3333, 0.3333, 0.113], ["Si", 0.5, 0.6667, 0.113], ["Si", 0.5, 0.1667, 0.113], ["Si", 0.6667, 0.5, 0.113], ["Si", 0.8333, 0.8333, 0.113], ["Si", 0.6667, 1.0, 0.113], ["Si", 0.8333, 0.3333, 0.113], ["Si", 0.0, 0.6667, 0.113], ["Si", 0.0, 0.1667, 0.113], ["C", 0.1667, 0.6667, 0.1272], ["C", 0.3333, 0.0, 0.1272], ["C", 0.1667, 0.1667, 0.1272], ["C", 0.3333, 0.5, 0.1272], ["C", 0.5, 0.8333, 0.1272], ["C", 0.5, 0.3333, 0.1272], ["C", 0.6667, 0.6667, 0.1272], ["C", 0.8333, 0.0, 0.1272], ["C", 0.6667, 0.1667, 0.1272], ["C", 0.8333, 0.5, 0.1272], ["C", 0.0, 0.8333, 0.1272], ["C", 0.0, 0.3333, 0.1272], ["Si", 0.1667, 0.6667, 0.1695], ["Si", 0.3333, 0.0, 0.1695], ["Si", 0.1667, 0.1667, 0.1695], ["Si", 0.3333, 0.5, 0.1695], ["Si", 0.5, 0.8333, 0.1695], ["Si", 0.5, 0.3333, 0.1695], ["Si", 0.6667, 0.6667, 0.1695], ["Si", 0.8333, 0.0, 0.1695], ["Si", 0.6667, 0.1667, 0.1695], ["Si", 0.8333, 0.5, 0.1695], ["Si", 0.0, 0.8333, 0.1695], ["Si", 0.0, 0.3333, 0.1695], ["C", 1.0, 0.5, 0.1835], ["C", 0.1667, 0.8333, 0.1835], ["C", 0.0, 0.0, 0.1835], ["C", 0.1667, 0.3333, 0.1835], ["C", 0.3333, 0.6667, 0.1835], ["C", 0.3333, 0.1667, 0.1835], ["C", 0.5, 0.5, 0.1835], ["C", 0.6667, 0.8333, 0.1835], ["C", 0.5, 1.0, 0.1835], ["C", 0.6667, 0.3333, 0.1835], ["C", 0.8333, 0.6667, 0.1835], ["C", 0.8333, 0.1667, 0.1835], ["Si", 1.0, 0.5, 0.226], ["Si", 0.1667, 0.8333, 0.226], ["Si", 0.0, 0.0, 0.226], ["Si", 0.1667, 0.3333, 0.226], ["Si", 0.3333, 0.6667, 0.226], ["Si", 0.3333, 0.1667, 0.226], ["Si", 0.5, 0.5, 0.226], ["Si", 0.6667, 0.8333, 0.226], ["Si", 0.5, 1.0, 0.226], ["Si", 0.6667, 0.3333, 0.226], ["Si", 0.8333, 0.6667, 0.226], ["Si", 0.8333, 0.1667, 0.226], ["C", 0.1667, 0.6667, 0.2401], ["C", 0.3333, 0.0, 0.2401], ["C", 0.1667, 0.1667, 0.2401], ["C", 0.3333, 0.5, 0.2401], ["C", 0.5, 0.8333, 0.2401], ["C", 0.5, 0.3333, 0.2401], ["C", 0.6667, 0.6667, 0.2401], ["C", 0.8333, 0.0, 0.2401], ["C", 0.6667, 0.1667, 0.2401], ["C", 0.8333, 0.5, 0.2401], ["C", 0.0, 0.8333, 0.2401], ["C", 0.0, 0.3333, 0.2401], ["H", 0.1667, 0.6667, 0.2642], ["H", 0.3333, 0.0, 0.2642], ["H", 0.1667, 0.1667, 0.2642], ["H", 0.3333, 0.5, 0.2642], ["H", 0.5, 0.8333, 0.2642], ["H", 0.5, 0.3333, 0.2642], ["H", 0.6667, 0.6667, 0.2642], ["H", 0.8333, 0.0, 0.2642], ["H", 0.6667, 0.1667, 0.2642], ["H", 0.8333, 0.5, 0.2642], ["H", 0.0, 0.8333, 0.2642], ["H", 0.0, 0.3333, 0.2642], ["O", 0.5879, 0.7397, 0.7879], ["O", 0.8281, 0.5149, 0.9006], ["O", 0.4794, 0.1285, 0.7068], ["Hf", 0.071, 0.1634, 0.6855], ["O", 0.4412, 0.438, 0.7948], ["O", 0.7167, 0.5605, 0.7171], ["O", 0.7806, 0.547, 0.7865], ["O", 0.1879, 0.8351, 0.9625], ["O", 0.6705, 0.3332, 0.6519], ["O", 0.8078, 0.7838, 0.8296], ["Sr", 0.5076, 0.2579, 0.8126], ["Hf", 0.2975, 0.0064, 0.6833], ["O", 0.3169, 0.8136, 0.7042], ["N", 0.9061, 0.3587, 0.7735], ["Hf", 0.5211, 0.8696, 0.801], ["O", 0.955, 0.0545, 0.7206], ["Hf", 0.2145, 0.5999, 0.8559], ["Hf", 0.6445, 0.6286, 0.6761], ["O", 0.324, 0.1486, 0.6516], ["N", 0.7936, 0.3331, 0.8314], ["O", 0.4819, 0.6387, 0.7024], ["O", 0.0652, 0.6684, 0.8429], ["Hf", 0.2184, 0.3343, 0.8103], ["O", 0.6489, 0.0087, 0.8349], ["Sr", 0.4138, 0.4026, 0.738], ["Hf", 0.2152, 0.7542, 0.745], ["N", 0.1921, 0.0231, 0.7915], ["O", 0.6094, 0.6053, 0.9038], ["N", 0.1275, 0.4611, 0.8194], ["Hf", 0.2691, 0.0974, 0.8739], ["N", 0.9763, 0.5098, 0.9619], ["O", 0.1714, 0.3313, 0.9656], ["Hf", 0.9678, 0.5184, 0.8077], ["O", 0.3223, 0.4373, 0.9156], ["O", 0.3572, 0.1696, 0.9642], ["Hf", 0.9859, 0.958, 0.8108], ["O", 0.4003, 0.0529, 0.8474], ["N", 0.6614, 0.1538, 0.9005], ["Hf", 0.5769, 0.1016, 0.742], ["O", 0.6123, 0.489, 0.8463], ["Hf", 0.8149, 0.5161, 0.9448], ["O", 0.2287, 0.1462, 0.7075], ["Hf", 0.4981, 0.8395, 0.6797], ["O", 0.3829, 0.5668, 0.8572], ["Sr", 0.0964, 0.4383, 0.9289], ["O", 0.995, 0.3741, 0.8805], ["Hf", 0.1095, 0.0339, 0.7475], ["O", 0.5882, 0.2793, 0.7606], ["O", 0.8172, 0.6571, 0.6515], ["Sr", 0.7266, 0.8598, 0.7385], ["O", 0.1301, 0.0987, 0.9044], ["O", 0.4289, 0.2613, 0.9053], ["Hf", 0.505, 0.9564, 0.8699], ["O", 0.5039, 0.5062, 0.9649], ["O", 0.8297, 0.1675, 0.6535], ["Hf", 0.3077, 0.8064, 0.9311], ["O", 0.7581, 0.2802, 0.7176], ["O", 0.1721, 0.8459, 0.6523], ["N", 0.4962, 0.0035, 0.6552], ["O", 0.6299, 0.9906, 0.7102], ["Hf", 0.7881, 0.4494, 0.7448], ["Hf", 0.4921, 0.6331, 0.9332], ["Hf", 0.095, 0.4131, 0.7452], ["O", 0.6858, 0.0427, 0.7752], ["O", 0.3557, 0.9872, 0.9057], ["O", 0.0143, 0.5675, 0.7324], ["O", 0.0158, 0.4947, 0.6516], ["O", 0.2649, 0.5988, 0.7541], ["O", 0.1962, 0.6622, 0.9006], ["Hf", 0.8036, 0.3463, 0.8762], ["O", 0.1398, 0.8868, 0.7248], ["Hf", 0.5142, 0.1642, 0.9305], ["O", 0.1628, 0.318, 0.649], ["Hf", 0.652, 0.6059, 0.8085], ["N", 0.9888, 0.1459, 0.8167], ["O", 0.6508, 0.8229, 0.9614], ["Hf", 0.6779, 0.1863, 0.6763], ["N", 0.4736, 0.4813, 0.6541], ["Sr", 0.988, 0.1527, 0.8719], ["O", 0.5, 0.0044, 0.9608], ["O", 0.0088, 0.0134, 0.653], ["Hf", 0.8314, 0.1932, 0.8046], ["Hf", 0.2996, 0.4962, 0.6726], ["O", 0.6528, 0.3261, 0.9624], ["O", 0.8162, 0.9619, 0.9014], ["Hf", 0.4467, 0.4451, 0.8758], ["Sr", 0.996, 0.6518, 0.6828], ["O", 0.9208, 0.9009, 0.7691], ["O", 0.3318, 0.6757, 0.6511], ["N", 0.652, 0.8099, 0.6563], ["O", 0.1122, 0.7217, 0.7867], ["O", 0.8278, 0.6846, 0.9641], ["N", 0.2887, 0.2649, 0.8499], ["O", 0.823, 0.1514, 0.9609], ["N", 0.163, 0.3752, 0.7059], ["Hf", 0.7017, 0.9906, 0.9297], ["Hf", 0.2247, 0.2115, 0.9402], ["O", 0.0976, 0.9348, 0.8504], ["O", 0.3316, 0.6628, 0.9616], ["O", 0.0523, 0.0423, 0.9626], ["O", 0.171, 0.2819, 0.7651], ["Sr", 0.8483, 0.7527, 0.8815], ["Hf", 0.2107, 0.8665, 0.8205], ["N", 0.5012, 0.8321, 0.9095], ["O", 0.4088, 0.9184, 0.7688], ["N", 0.3638, 0.8007, 0.8357]]}, "definitions": "The barrier for holes is the channel's valence edge less the insulator's, and that for electrons is the insulator's conduction edge less the channel's. By our own rule, the glass's valence edge passes over one filled level for every 20 anions, which in oxides usually puts it 0.2 to 0.7 eV under the highest, and with nitrogen can put it further. Its conduction edge passes over up to as many empty levels that are spread over fewer than ten atoms.", "run_times": ["r²SCAN and HSE06 on the channel's crystal (8 atoms): 8 s on 16 vCPUs (Intel Xeon).", "melt, quench and vibrations of the glass with PET-MAD, 6 runs (105 atoms): 1,721 to 2,619 s each on 4 vCPUs (AMD EPYC).", "r²SCAN relaxation of the glass in the DFT code, 6 runs (105 atoms): 203 to 1,195 s each on 16 vCPUs (AMD EPYC, Intel Xeon).", "levels of the glass in the DFT code, once with HSE06 and twice with dielectric-dependent PBE0, 6 runs (105 atoms): 638 to 1,924 s each on 16 vCPUs (AMD EPYC, Intel Xeon).", "melt and quench of the insulator on the channel with PET-MAD, 10 runs (274 atoms): 914 to 1,472 s each on 16 vCPUs (AMD EPYC, Intel Xeon).", "r²SCAN relaxation of the stack in the DFT code, 10 runs (370 atoms): 238 to 1,042 s each on 16 vCPUs (AMD EPYC, Intel Xeon)."]}